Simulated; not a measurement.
{"property": "adsorption energy", "adsorbate": "GeH4", "adsorbate_name": "germane", "adsorbate_formula": "H4Ge", "surface": "α-quartz SiO₂(0001) with 9.7 geminal silanols per nm²", "series": ["Adsorption of the hydrides of Ge, As, Se and Br on α-quartz SiO₂(0001) with 9.7 geminal silanols per nm², changing the element", "Adsorption of the compounds MH4 on α-quartz SiO₂(0001) with 9.7 geminal silanols per nm², changing the central atom M", "Adsorption of GeH4 on hydroxylated SiO₂, changing its form and face"], "definition": "The energy of the slab with one adsorbate, less those of the relaxed clean slab and the free adsorbate, so that a negative one means binding. It has no zero-point, thermal or spin–orbit term.", "method": "Plane-wave PAW DFT, with a dipole correction and Gaussian smearing of 0.01 eV, extrapolated to none. r²SCAN+rVV10 relaxed the slabs at a cutoff of 570 eV with the Γ point. rev-vdW-DF2, RPBE-D3, HSE06-D3 and ωB97M-V are self-consistent single points on those structures, at 510 eV (570 for ωB97M-V). D3 is the dftd3 library's, with zero damping for RPBE and Becke–Johnson damping for HSE06. The free adsorbate is in a box, at Γ. The DFT code's cutoffs are the middle of a smooth edge, and its single points have its search for lower electronic states. The slab's runs have no spin, and that with the adsorbate was tested for a magnetic state.", "slab": "The slab was cut from the bulk crystal, with five planes of Si. Its lowest layers are held at the bulk's places, and their cut bonds are capped with OH. Its top was annealed with the learned potential PET-MAD-S 1.6, and r²SCAN+rVV10 then chose among several forms. Its cell has 35 Si, 84 O and 28 H, and one adsorbate on one side, which is 0.70 per nm².", "search": "The learned potential PET-MAD with D3 proposed poses from 80 starts and 48 further moves. DFT took a few steps in 10 trials, and went on to relax 4. The search was for the whole molecule, and didn't look for its reactions, whose products may lie much lower. Starts were put in contact, so a barrier may lie between the gas and a structure here.", "known_errors": "Against 14 measured energies of small molecules on hydroxylated silica, r²SCAN+rVV10 failed our check. It missed them by 0.51 eV on average (95% of their mean), mostly binding too strongly, and changes between like cases by 0.30 eV (326%). The other methods' errors in the energies were 83% in rev-vdW-DF2, 78% in RPBE-D3, 101% in HSE06-D3 and 93% in ωB97M-V. All but one of those cases set a powder against the best site of a small patch of glass, which has deep hollows and strained Si. They leave out additions across a Si–O bond, by a rule made after the first results. On quartz, the one crystal, r²SCAN+rVV10's error was 5%. None of those adsorbates had Ge. In 76 adsorptions of molecules on silicon and, less often, its oxide and nitride, mostly weak ones, the mean differences from our values corrected to CCSD(T) were 8% (0.05 eV) for r²SCAN+rVV10, 10% for rev-vdW-DF2, 12% for ωB97M-V, 15% for RPBE-D3 and 17% for HSE06-D3. In 70 random cases, two searches that were at least as thorough as this one differed by over 0.05 eV in five (by up to 1.2 eV, or about 50%), and in a sixth only one of them found a minimum with the molecule whole. So a lower structure is missed in a few per cent or more. In 25 cases, 1.3 to 2 times the area moved the energy by 0.02 eV on average (1%), and 0.19 at most. In 27 cases on nine crystalline faces, a slab half as thick again moved it by 0.01 eV on average (1%) and 0.08 at most, but on rutile TiO₂(110) the thickness moved it by up to 0.3 eV (12%).", "adsorption_energy_eV": {"r²SCAN+rVV10": -0.21, "rev-vdW-DF2": -0.16, "RPBE-D3": -0.18, "HSE06-D3": -0.23, "ωB97M-V": -0.23}, "agreement": "The 5 functionals agree on the sign. They span 0.07 eV, or 33% of r²SCAN+rVV10's value.", "in_r²SCAN+rVV10": {"geometry": {"about": "A bond here is a distance within 0.4 Å of the sum of two covalent radii, or 0.3 Å with H.", "binding": "No atom of it is within bonding distance of the surface, and it has no ordinary hydrogen bond.", "pair_that_comes_nearest_to_a_bond_ang": {"adsorbate Ge to surface O": 3.49}, "height_of_its_lowest_Ge_over_the_outermost_O_ang": 2.7, "its_most_changed_bonds_free_and_adsorbed_ang": {"Ge–H": [[1.519, 1.522], [1.519, 1.52], [1.519, 1.52], [1.52, 1.519]]}, "largest_move_in_the_slab_but_for_H_ang": {"O": 0.02}, "shortest_distance_to_its_periodic_images_ang": 10.6}, "parts_of_the_energy_eV": {"straining_the_slab": 0.0, "straining_the_adsorbate": 0.0, "joining_the_two_in_those_shapes": -0.21}, "rVV10's_term_within_the_whole_eV": -0.13, "bader_charges_e": {"net_on_the_adsorbate's_atoms": 0.01}, "dipole_of_the_free_adsorbate_debye": 0.0, "shift_of_the_vacuum_level_on_adsorption_eV": -0.04, "vibrations": {"about": "Harmonic and unscaled. The slab is fixed. Modes against the surface are rough, and those under 100 cm⁻¹ aren't listed.", "free_per_cm": [2177, 2176, 2176, 2163, 942, 941, 822, 820, 820], "adsorbed_per_cm": [2179, 2177, 2174, 2161, 940, 937, 826, 822, 813, 180, 142], "change_of_zero_point_energy_on_adsorption_eV": 0.03}, "structure": {"about": "In Å, from the slab's nearest atom, with z along the outward normal.", "cell_ang": [[12.878, 0.0, 0.0], [-6.439, 11.153, 0.0], [0.0, 0.0, 26.0]], "adsorbate": ["Ge -2.63 0.34 2.66", "H -3.65 1.46 2.82", "H -1.43 0.61 3.55", "H -2.17 0.30 1.21", "H -3.26 -1.00 3.02"], "nearest_atoms_of_the_slab": ["H 0.00 0.00 0.00", "H -1.29 -1.96 0.09", "O -2.77 -0.18 -1.42", "H -2.21 2.80 0.09", "O -0.34 -1.78 0.10", "H -4.60 1.58 -0.02", "O 0.42 0.86 -0.21", "O -4.94 -0.19 0.10", "O -1.26 3.00 0.10", "Si -4.02 -1.08 -0.92", "O -3.28 -2.33 -0.21", "O -4.19 2.45 -0.21", "Si -0.34 2.11 -0.91", "H -3.69 -3.20 -0.02", "O -1.25 1.75 -2.20"]}}, "orbital_levels_from_the_vacuum_eV": {"about": "A thin slab's edges differ from a thick crystal's, and may be those of either face. An empty level within 1.2 eV of the vacuum is left out.", "r²SCAN+rVV10": {"clean_slab_over_the_whole_zone": {"highest_filled": -8.37, "lowest_empty": -1.91}, "free_adsorbate": {"highest_filled": -8.66}, "with_the_adsorbate_on_the_mesh": {"highest_filled": -8.34, "lowest_empty": -1.86, "shares_of_those_on_the_adsorbate": [0.0, 0.01]}}, "HSE06": {"clean_slab_over_the_whole_zone": {"highest_filled": -9.29, "lowest_empty": -1.64}, "free_adsorbate": {"highest_filled": -9.25}, "with_the_adsorbate_on_the_mesh": {"highest_filled": -9.22, "lowest_empty": -1.6, "shares_of_those_on_the_adsorbate": [0.79, 0.02]}}}, "runs_below": "They are those on the slab with its adsorbate, and any that ran out of memory. The references' had like inputs, and are left out with their warnings. The first steps were stopped after six on purpose, which the DFT code can call a failure.", "run_times": ["search for poses with the learned potential PET-MAD-S 1.6.0 and D3 (152 atoms): 2,187 s on 16 vCPUs (AMD EPYC).", "r²SCAN+rVV10 first steps from several poses in the DFT code, 3 runs (152 atoms): 175 to 279 s each on 8 vCPUs (AMD EPYC).", "r²SCAN+rVV10 relaxation, 3 runs (152 atoms): 73 to 129 s each on 8 vCPUs (AMD EPYC).", "r²SCAN+rVV10 forces at displaced structures, for vibrations, in the DFT code (152 atoms): 867 s on 8 vCPUs (AMD EPYC).", "r²SCAN+rVV10 single point (152 atoms): 168 s on 8 vCPUs (AMD EPYC).", "rev-vdW-DF2 and RPBE single points (152 atoms): 63 s on 8 vCPUs (AMD EPYC).", "HSE06 single point (152 atoms): 18 s on one H200.", "ωB97M-V single point (152 atoms): 23 s on one H200."]}